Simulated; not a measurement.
{"formula": "Ag4OF2", "space_group": "C2/m", "property": "band gap", "method": {"name": "HSE06, without phonons or spin–orbit coupling", "program": "dft", "known_error": "In our tests HSE06 left no gap in two magnets that are measured to have one of about 1 eV or more."}, "notes": ["The calculation keeps the crystal's symmetry, so it could miss a gap that needs orbitals or charges to order, or atoms to pair.", "The remaining notes are on the crystal's structure and ground state.", "Without a U, r²SCAN can turn an insulating oxide or halide with moments into a metal."], "caution": "The crystal's structure or ground state is in some doubt; see the notes after the results.", "values": {"band_gap_eV": 0.0, "sizes_of_the_largest_moments_within_atomic_spheres_μB": {"O": 0.27}}, "structure": {"cell": {"a": 12.946, "b": 3.073, "c": 5.554, "beta": 115.11}, "sites": [["Ag", "4i", 0.1025, 0, 0.444], ["Ag", "4i", 0.3923, 0, 0.1025], ["O", "2a", 0, 0, 0], ["F", "4i", 0.2525, 0, 0.2594]], "relaxed_in": "r²SCAN", "starting_structure": "a calculated one from the Alexandria database"}, "ground_state": {"method": "r²SCAN", "program": "dft", "energy_above_hull_meV_per_atom": 52, "band_gap_eV": 0.0, "magnetic_order": "antiferromagnetic"}, "notes_on_the_results": {"notes": ["The valence and conduction bands overlap, by at least 0.26 eV.", "The remaining notes are on the crystal's structure and ground state.", "DFT often gives a metal weak moments that the real one lacks, so this one's may not be real."]}, "run_times": {"this_property": ["HSE06 single point with band energies (14 atoms, 108 k-points, bands at 9 k-points, spin-polarised): 92 s on 16 vCPUs (AMD EPYC).", "PBEsol+U single point (14 atoms, 25 k-points, spin-polarised): 9 s on 4 vCPUs (AMD EPYC).", "HSE06 single point (14 atoms, 108 k-points, spin-polarised): 59 s on 16 vCPUs (AMD EPYC).", "Together these used 41 vCPU-minutes."]}}